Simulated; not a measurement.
{"reaction": "AsMe2(NMe2) → AsMe2 + NMe2", "what": "Loss of NMe2 from (dimethylamino)dimethylarsine as a radical, in the gas", "ligands": {"Me": "methyl", "NMe2": "dimethylamido"}, "about": "Each species is calculated as one uncharged molecule in vacuum, in its lowest form found, whatever its form in a real solid, liquid or vapour. Molecules are chosen to fill series, and some have never been made.", "series": ["Loss of NMe2 from MMe2(NMe2) as a radical, in the gas", "Loss of X from AsMe2X as a radical, in the gas", "Loss of NMe2 from As(NMe2)Z2 as a radical, in the gas"], "method": {"program": "The DFT code, in Gaussian basis sets, with all electrons and scalar relativity (X2C).", "structures": "Shapes, conformers and spins were searched with the learned potential OrbMol-v2. The lowest few of each spin were then relaxed in PBE0-D3(BJ), which also gave the harmonic vibrations. That used x2c-TZVPPall on C and H, and the energies' basis on other atoms.", "energies": "Single points on those structures, each with a search for lower electronic states, in x2c-TZVPPall (quadruple zeta from K on) with added diffuse functions, and with no counterpoise correction. Open shells are unrestricted, and so is a singlet where that lowers it. Each species has the spin that is lowest in ωB97M-V, which is the main method. ωB97M(2) is a double hybrid.", "CCSD(T)": "On restricted Hartree–Fock orbitals, in x2c-TZVPPall, plus MP2's change on going to x2c-QZVPPall with added diffuse functions. Hf to Hg instead have cc-pwCVTZ-PP and cc-pwCVQZ-PP, with core potentials. The valence is correlated, with any shells just under it, and the rest is frozen. It isn't extrapolated to a complete basis.", "thermal_terms": "An ideal gas at 1 bar, of rigid rotors with PBE0-D3(BJ)'s unscaled harmonic vibrations. The entropy of modes under about 100 cm⁻¹ is damped by Grimme's formula. Only one conformer counts, so entropies and free energies of floppy molecules are rough. All the methods share these terms, and the spin–orbit shift.", "charges_and_bond_orders": "Intrinsic charges and spin populations come from the DFT code's own form of intrinsic atomic orbitals, and bond orders are Wiberg–Mayer indices in similar orbitals.", "spin_orbit_coupling": "Only degenerate radicals' first-order lowering is counted, from their PBE0 orbitals, or for a free atom from the DFT code's built-in PBE atom."}, "check_against_measurements": "This reaction counts as unchecked, as the check had too few cases like it. On 36 measured main-group bond enthalpies (nearly all to H, halogens or alkyls, and none of them to Ga or In), ωB97M-V is off by a mean of 10 kJ/mol (3.1%), and passes the marks that were set beforehand.", "check_of_the_search": "Of 139 random reactions that were searched again, with 2.5 times the effort and other random starts, 0 of 263 species and 2 of 32 saddles came out over 4 kJ/mol lower. The largest fall in a barrier was 41 kJ/mol (13%). The reaction enthalpies moved by a mean of 0.1 kJ/mol (0.04%). That leaves out 1 whose repeat hadn't ended.", "products_less_reactants": {"enthalpy_at_298_K_kJ_per_mol": {"ωB97M-V": 236.8, "PBE0-D3(BJ)": 227.5, "r²SCAN-D4": 213.2, "ωB97M(2)": 249.7, "CCSD(T)": 243.7}, "agreement": "The 5 values agree on its sign. They span 37 kJ/mol, or 15% of ωB97M-V's.", "its_parts_kJ_per_mol": {"ωB97M-V electronic energy": 249.6, "spin–orbit shift": 0.0, "PBE0-D3(BJ) zero-point energy": -16.0, "heating to 298 K": 3.3}, "PBE0-D3(BJ)_entropy_at_298_K_J_per_mol_K": 187, "ωB97M-V_Gibbs_energy_at_1_bar_kJ_per_mol": {"298 K": 181, "500 K": 144, "700 K": 107}, "D3(BJ)_dispersion's_part_of_PBE0's_value_kJ_per_mol": 15.4}, "the_broken_bond_in_PBE0-D3(BJ)": {"ligand": "NMe2", "distances_Å": {"As–N": 1.858}, "bond_order": 0.89, "relaxed_force_constant_N_per_m": 274, "ligand's_intrinsic_charge_e": -0.29, "ligand's_Bader_charge_e": -0.49, "electronic_energy_to_part_the_unrelaxed_fragments_kJ_per_mol": 243, "their_relaxation_afterwards_kJ_per_mol": {"the rest": -2, "the ligand": -2}}, "ceilings_on_the_rate": {"method": "A rough ceiling, as no path was searched: the equilibrium constant, times the rate at which the two products would rejoin if every collision of hard spheres 5 Å across did so, and at most kT/h. A barrier to rejoining, a change of spin or the need to line up makes the real rate lower, perhaps by powers of ten. It's the forward rate alone, in the high-pressure limit, so a small molecule at a reactor's pressure can be far slower, and a surface far faster. The rates aren't checked against measurements, and an error of 10 kJ/mol changes one 8-fold at 300 °C. The methods share their entropies, whose error can be tenfold too, and isn't in the spread.", "200 °C": {"log10_of_the_rate_per_s": {"ωB97M-V": -6.6, "PBE0-D3(BJ)": -5.5, "r²SCAN-D4": -4.0, "ωB97M(2)": -8.0, "CCSD(T)": -7.3}, "spread_across_methods_in_powers_of_ten": 4.0, "in_ωB97M-V": {"set_by": "the products' parting", "ΔH_kJ_per_mol": 236, "log10_of_the_prefactor_of_exp(−ΔH/RT)_per_s": 19.4}}, "300 °C": {"log10_of_the_rate_per_s": {"ωB97M-V": -2.1, "PBE0-D3(BJ)": -1.2, "r²SCAN-D4": 0.1, "ωB97M(2)": -3.2, "CCSD(T)": -2.7}, "spread_across_methods_in_powers_of_ten": 3.3, "in_ωB97M-V": {"set_by": "the products' parting", "ΔH_kJ_per_mol": 235, "log10_of_the_prefactor_of_exp(−ΔH/RT)_per_s": 19.3}}, "400 °C": {"log10_of_the_rate_per_s": {"ωB97M-V": 1.1, "PBE0-D3(BJ)": 1.8, "r²SCAN-D4": 2.9, "ωB97M(2)": 0.1, "CCSD(T)": 0.5}, "spread_across_methods_in_powers_of_ten": 2.8, "in_ωB97M-V": {"set_by": "the products' parting", "ΔH_kJ_per_mol": 233, "log10_of_the_prefactor_of_exp(−ΔH/RT)_per_s": 19.2}}}, "species": [{"species": "AsMe2(NMe2)", "name": "(dimethylamino)dimethylarsine", "formula": "C4H12AsN", "spin": "singlet", "starts_relaxed": {"by the learned potential": 24, "by DFT, until clearly higher": 1}, "in_PBE0-D3(BJ)": {"bonds_to_the_centre": [{"ligand": "Me", "count": 1, "distances_Å": {"As–C": 1.956}, "bond_order": 0.96, "relaxed_force_constant_N_per_m": 249, "ligand's_intrinsic_charge_e": -0.19}, {"ligand": "Me", "count": 1, "distances_Å": {"As–C": 1.97}, "bond_order": 0.94, "relaxed_force_constant_N_per_m": 232, "ligand's_intrinsic_charge_e": -0.21}, {"ligand": "NMe2", "count": 1, "distances_Å": {"As–N": 1.858}, "bond_order": 0.89, "relaxed_force_constant_N_per_m": 274, "ligand's_intrinsic_charge_e": -0.29}], "angles_degrees": {"C–As–C": [96], "C–As–N": [98, 102]}, "centre's_charge_e": {"intrinsic": 0.69, "Bader": 1.11}, "dipole_moment_D": 1.03, "highest_filled_level_eV": -6.16, "orbital_gap_eV": 5.94, "zero_point_energy_kJ_per_mol": 409.4, "entropy_at_298_K_J_per_mol_K": 401, "strongest_harmonic_infrared_bands_[cm⁻¹,km/mol]": [[985, 77], [1238, 48], [2948, 88], [2958, 89], [3042, 94]], "atoms_Å": "As 0.000 0.000 0.000; C -1.293 -1.310 -0.661; H -1.325 -1.348 -1.750; H -2.280 -1.031 -0.290; H -1.030 -2.291 -0.267; C -0.559 1.473 -1.182; H -1.521 1.845 -0.825; H 0.166 2.286 -1.128; H -0.665 1.146 -2.216; C 2.748 -0.169 -0.309; N 1.507 -0.654 -0.868; C 1.540 -0.678 -2.308; H 2.693 -0.162 0.781; H 3.015 0.847 -0.644; H 3.570 -0.833 -0.600; H 0.607 -1.072 -2.713; H 1.717 0.312 -2.757; H 2.346 -1.338 -2.647"}}, {"species": "AsMe2", "name": "dimethylarsenic", "formula": "C2H6As", "spin": "doublet", "⟨S²⟩_in_ωB97M-V": 0.753, "starts_relaxed": {"by the learned potential": 16, "by DFT, until clearly higher": 1}, "in_PBE0-D3(BJ)": {"bonds_to_the_centre": [{"ligand": "Me", "count": 2, "distances_Å": {"As–C": 1.963}, "bond_order": 1.01, "relaxed_force_constant_N_per_m": 243, "ligand's_intrinsic_charge_e": -0.17}], "angles_degrees": {"C–As–C": [96]}, "centre's_charge_e": {"intrinsic": 0.34, "Bader": 0.58}, "centre's_intrinsic_spin_population": 0.99, "dipole_moment_D": 1.13, "highest_filled_level_eV": -5.79, "orbital_gap_eV": 3.56, "zero_point_energy_kJ_per_mol": 190.6, "entropy_at_298_K_J_per_mol_K": 309, "strongest_harmonic_infrared_bands_[cm⁻¹,km/mol]": [[589, 31], [912, 22], [1459, 19], [3046, 22], [3156, 14]], "atoms_Å": "As 0.000 0.000 0.000; C 1.621 -0.310 -1.063; H 2.457 0.257 -0.650; H 1.878 -1.371 -1.050; H 1.450 0.003 -2.092; C 0.733 -0.680 1.690; H -0.020 -0.608 2.472; H 1.035 -1.723 1.577; H 1.607 -0.094 1.979"}}, {"species": "NMe2", "name": "dimethylaminyl radical", "formula": "C2H6N", "smiles": "C[N]C", "spin": "doublet", "⟨S²⟩_in_ωB97M-V": 0.754}], "run_times": ["search over shapes, conformers and spins, with the learned potential OrbMol-v2, 3 runs (9 to 18 atoms): 11 to 100 s each on 4 vCPUs (AMD EPYC, Intel Xeon).", "PBE0-D3(BJ) relaxations and vibrations, in the DFT code (18 atoms): 135 s on 8 vCPUs (AMD EPYC).", "single points in four functionals, with PBE0's charges and bond orders, in the DFT code (18 atoms): 112 s on 8 vCPUs (AMD EPYC).", "PBE0-D3(BJ) relaxations and vibrations, in the DFT code, 2 runs (9 atoms): 16 to 40 s each on 4 vCPUs (AMD EPYC).", "single points in four functionals, with PBE0's charges and bond orders, in the DFT code, 2 runs (9 atoms): 31 to 40 s each on 4 vCPUs (AMD EPYC).", "CCSD(T) in a triple-zeta basis, and MP2 in a quadruple-zeta one, in the DFT code (18 atoms): 218 s on 16 vCPUs (AMD EPYC).", "CCSD(T) in a triple-zeta basis, and MP2 in a quadruple-zeta one, in the DFT code, 2 runs (9 atoms): 28 to 69 s each on 8 vCPUs (AMD EPYC).", "PBE0-D3(BJ) single points of the two unrelaxed fragments, in the DFT code (9 atoms): 5 s on 4 vCPUs (AMD EPYC)."]}